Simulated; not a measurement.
{"formula": "Rb2Cu2ThS4", "space_group": "C2/m", "property": "relaxed structure and formation energy", "method": {"name": "r²SCAN", "program": "our DFT code", "known_error": "On compounds other than oxides and halides in our tests, it missed measured formation enthalpies by 0.06 eV per atom and volumes by 1.6% on average. Its competing phases and elements may have used any of our builds. Put on one zero, their energies agreed within 0.13 meV per atom in nine of ten, but about one magnetic run in fifty ended in another state."}, "notes": ["A learned potential took the relaxation's first steps, and DFT finished it. No distortion of lower symmetry was looked for, except any that an order of spins or orbitals brings, so the crystal may be unstable against one.", "The values with spin–orbit coupling rest on a further run, with no atom moved. All the others leave it out. In our tests on ThN and ThTe, the coupling raised the formation energy by 0.01 eV per atom in our DFT code, but by 0.06 and 0.03 in VASP.", "The hull is built from a list of measured and predicted phases of these elements, in the same method. Most of those were relaxed by a learned potential and then loosely by DFT, which in a few left the potential's cell as it was.", "In our tests the cohesive energies of 22 transition metals missed by 0.4 eV per atom on average, and a compound carries its elements' errors in proportion.", "In our tests the cohesive energies of Th to Cm missed by up to 1 eV per atom.", "A label such as S1 counts that element's sites, in the structure's order.", "The formation energy is relative to bcc Rb, fcc Cu, fcc Th and orthorhombic S₈.", "Our list of phases has no other structure of this formula, so none was compared.", "Thorium has no stable isotope, so this crystal is radioactive.", "r²SCAN puts Cu's and Ag's filled d levels too high, so such a compound's gap is typically 0.6 to 1.1 eV too narrow, and can close."], "structure": {"cell": {"a": 14.662, "b": 4.051, "c": 7.853, "beta": 109.49}, "sites": [["Rb", "4i", 0.1388, 0, 0.5643], ["Cu", "4i", 0.3201, 0, 0.0143], ["Th", "2a", 0, 0, 0], ["S", "4i", 0.2002, 0, 0.1607], ["S", "4i", 0.4764, 0, 0.2294]], "relaxed_in": "r²SCAN", "before_relaxation": {"source": "a calculated one from the Alexandria database", "space_group": "C2/m", "cell": {"a": 14.713, "b": 4.072, "c": 7.894, "beta": 109.32}, "sites": [["Rb", "4i", 0.1391, 0, 0.5665], ["Cu", "4i", 0.3214, 0, 0.0142], ["Th", "2a", 0, 0, 0], ["S", "4i", 0.1997, 0, 0.1605], ["S", "4i", 0.4775, 0, 0.2285]]}}, "values": {"formation_energy_eV_per_atom": -1.421, "energy_above_hull_meV_per_atom": 5, "cohesive_energy_eV_per_atom": 4.43, "band_gap_eV": 1.31, "gap_is_direct": true, "least_direct_gap_eV": 1.31, "density_g_per_cm3": 4.97, "volume_Å3_per_atom": 24.43, "magnetic_order": "none", "formation_energy_with_spin_orbit_eV_per_atom": -1.42, "band_gap_with_spin_orbit_eV": 1.3, "least_direct_gap_with_spin_orbit_eV": 1.3, "dimensions_of_bonding": 3, "is_polar": false, "nearest_neighbours_Å": {"Cu–S": 2.35, "Th–S": 2.78, "Rb–S": 3.31}, "neighbours": {"Rb": "7 S at 3.31 to 3.57 Å", "Cu": "4 S (1 at 2.35, 1 at 2.40 and 2 at 2.41 Å), 2 Cu at 2.84 Å and 2 Th at 3.36 Å [CuS₄ tetrahedron, angles 108 to 114°]", "Th": "6 S (2 at 2.78 and 4 at 2.81 Å) and 4 Cu at 3.36 Å [ThS₆ octahedron]", "S1": "3 Cu (1 at 2.40 and 2 at 2.41 Å), 1 Th at 2.78 Å and 3 Rb (2 at 3.31 and 1 at 3.57 Å)", "S2": "1 Cu at 2.35 Å, 2 Th at 2.81 Å and 4 Rb (2 at 3.38 and 2 at 3.54 Å)"}, "shortest_distances_of_other_pairs_Å": {"Rb–Cu": 3.65, "Rb–Rb": 3.85}, "lowest_mixture_of_other_formulas": [{"formula": "RbCuThS3", "space_group": "Cmcm", "share_of_atoms": 0.667, "formation_energy_eV_per_atom": -1.7, "structure_is_by_analogy": true}, {"formula": "RbCuS", "space_group": "Cmcm", "share_of_atoms": 0.333, "formation_energy_eV_per_atom": -0.878, "structure_is_from": "OQMD"}], "energy_above_that_mixture_meV_per_atom": 5}, "notes_on_the_results": {"notes": ["Through its 4 S, Cu shares edges with 2 Cu and 2 Th, and corners with 2 Cu (Cu–S–Cu 114°) and 1 Th. Through its 6 S, Th shares edges with 4 Cu and 2 Th, and corners with 2 Cu. That count leaves out Rb.", "No moments survive from a start with parallel spins.", "The band gap is direct, at Γ."]}, "run_times": {"relaxation_and_ground_state": ["The learned potential PET-MAD, first guess at the structure, which DFT may not use (9 atoms): 13 s on 4 vCPUs (Intel Xeon).", "Our DFT code, r²SCAN single point, 3 runs (9 atoms): from 8 s (36 k-points) to 19 s (200 k-points) on 4 vCPUs (Intel Xeon), summing to 41 s.", "Our DFT code, r²SCAN relaxation (9 atoms, 48 k-points, 5 steps): 21 s on 4 vCPUs (Intel Xeon).", "Our DFT code, r²SCAN single point with band energies, 2 runs (9 atoms, 48 k-points): 8 s (bands at 10 k-points) and 18 s (bands at 88 k-points) on 4 vCPUs (Intel Xeon).", "Our DFT code, r²SCAN+SOC single point with band energies (9 atoms, 36 k-points, bands at 9 k-points): 8 s on 16 vCPUs (Intel Xeon).", "Together these used 8.9 vCPU-minutes."]}}